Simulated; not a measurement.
{"formula": "LiNb3O8", "space_group": "P2_1/c", "property": "the electronic and static permittivities, Born charges and optical vibrations at Γ", "method": {"name": "the dielectric response, starting from the crystal as relaxed in PBE0", "program": "our DFT code", "run_in": "PBE0", "by_quantity": ["birefringence: PBE0, of the electrons alone, at long wavelengths; in size", "refractive index: PBE0, of the electrons alone, at long wavelengths"], "in_general": "Perturbation theory gives the electronic permittivity and, except in most magnets, the Born charges. Where it can't take the ground state's functional, another stands in. Harmonic vibrations give the ions' part. Against measurements, r²SCAN's electronic permittivity was typically 5% off (HSE06's 2%), at worst 31% high or 66% low, and the top frequency 3%. Across 120 crystals, r²SCAN's static permittivity was typically 4% off below 20, and 21% above. Our DFT code gives the electrons' response and force constants. A repeat uses VASP. Our own scripts take slopes where runs give only forces or Berry phases, impose symmetry and sum rules, find the modes, and apply Gonze and Lee's formulas.", "caveats": ["Our DFT code calculated the response to a field and the vibrations at Γ by perturbation theory in PBE0, for the relaxed crystal. The force constants come from a coarser k-mesh than usual, and are corrected by the change that r²SCAN shows between the two. The field's k-mesh was a little too coarse. So the response is corrected by two thirds of the change that r²SCAN shows from that mesh to a converged one, since HSE06's electronic permittivity changed by about that share in our tests.", "Those differ slightly, which adds to the error of any difference between the runs, and can by itself fail a check."]}, "values": {"electronic_permittivity": 4.7, "static_permittivity": 34.8, "refractive_index": 2.169, "birefringence": 0.094, "lowest_optical_vibration_at_Γ_in_cm⁻¹": 62, "highest_vibration_at_Γ_without_the_longitudinal_shift_in_cm⁻¹": 931, "highest_vibration_at_Γ_with_the_longitudinal_shift_in_cm⁻¹": 937}, "structure": {"cell": {"a": 7.482, "b": 5.016, "c": 15.314, "beta": 107.24}, "sites": [["Li", "4e", 0.2346, 0.2415, 0.0774], ["Nb", "4e", 0.0178, 0.7394, 0.165], ["Nb", "4e", 0.2521, 0.7431, 0.4252], ["Nb", "4e", 0.4922, 0.2306, 0.3315], ["O", "4e", -0.0021, 0.0587, 0.0989], ["O", "4e", 0.0837, 0.5866, 0.7834], ["O", "4e", 0.1477, 0.0631, 0.4498], ["O", "4e", 0.235, 0.6001, 0.1548], ["O", "4e", 0.2811, 0.0835, 0.8455], ["O", "4e", 0.352, 0.606, 0.5388], ["O", "4e", 0.4165, 0.0664, 0.2189], ["O", "4e", 0.4603, 0.5787, 0.8989]], "relaxed_in": "PBE0", "starting_structure": "a measured one from the Crystallography Open Database"}, "notes_on_the_results": {"notes": ["Our DFT code calculated the response to a field and the vibrations at Γ by perturbation theory in PBE0, for the relaxed crystal. The force constants come from a coarser k-mesh than usual, and are corrected by the change that r²SCAN shows between the two. The field's k-mesh was a little too coarse. So the response is corrected by two thirds of the change that r²SCAN shows from that mesh to a converged one, since HSE06's electronic permittivity changed by about that share in our tests. Uncorrected, its mean is 4.67.", "Electronic permittivity ε∞, with the ions held: 4.89 along b, and from 4.49 to 4.73 in the plane of a and c, with a mean of 4.70. Well below the gap and above the vibrations, the mean gives a refractive index of 2.169, and the birefringence is 0.094.", "Born charges in e, as means over directions, with their range over an element's sites: Li +1.34, Nb +6.25 to +7.31, O −2.78 to −2.47.", "Static permittivity, with the ions free and the cell held: 37.4 along b, and from 24.0 to 43.1 in the plane of a and c, with a mean of 34.8. Of the 30.1 that the ions add to the mean, 4.35 comes from the vibration at 224 cm⁻¹ (kinetic energy 67% O and 27% Nb) and 3.95 from that at 79 cm⁻¹ (87% Nb and 11% O). The polar vibrations' mean frequency, weighted by what each adds and taken over inverse squares, is 161 cm⁻¹.", "Optical vibrations at Γ, without the longitudinal shift, run from 62 to 931 cm⁻¹, and number 141. The lowest one's kinetic energy is 80% Nb and 20% O, and the highest one's 95% O. With the field that a long polar wave brings, the highest frequency in any direction is 937 cm⁻¹."]}, "run_times": {"this_calculation": ["Our DFT code, PBE0 DFPT Γ-point phonons with their ground state (48 atoms, 8 k-points): 2.3 h on 32 vCPUs (Intel Xeon).", "Our DFT code, r²SCAN DFPT Γ-point phonons with their ground state, 2 runs (48 atoms): 71 s (8 k-points) and 1.8 min (18 k-points) on 16 vCPUs (AMD EPYC).", "Our DFT code, PBE0 single point (48 atoms, 6 k-points): 23 s on 16 vCPUs (AMD EPYC).", "Our DFT code, PBE0 DFPT permittivity and Born charges with their ground state (48 atoms, 6 k-points): 9.1 min on 16 vCPUs (AMD EPYC).", "Our DFT code, r²SCAN DFPT permittivity and Born charges with their ground state (48 atoms, 6 k-points): 88 s on 16 vCPUs (AMD EPYC).", "Our DFT code, r²SCAN DFPT permittivity and Born charges with their ground state (48 atoms, 18 k-points, 18-point k-mesh for the density and further k-points of its own for the field's response): 31 s on 16 vCPUs (AMD EPYC).", "Together these used 78 vCPU-hours."]}}